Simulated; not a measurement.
{"formula": "Y3Al5O12", "space_group": "Ia-3d", "property": "a dopant's or impurity's charge states, levels and formation energy", "of": {"defect": "Si on Al's site", "site": ["Al", "24d", 0.375, 0, 0.25]}, "series": ["Guests on Al's site in Y3Al5O12 (Ia-3d)", "Si on Al's site in different crystals"], "results": {"r²SCAN": {"method": {"name": "r²SCAN supercell at one k-point, searched from several starting structures in PBEsol, corrected for its size, and set against HSE06's band edges, with the energies of the states that are stable or nearly so from a larger supercell of 160 atoms", "program": "VASP 6.6.1 for the supercells and the alignment of the band edges, and our DFT code for the host's permittivities, gap in HSE06 and competing phases, with our own scripts for the search, the relaxations and the size correction", "known_error": "As it's run here, 16 levels of single donors were 0.12 eV from measured ones on average, or 39% of their mean depth. It gave no value for 4 more, which may be the harder ones. The tests of the method as it's run here weren't blind: the calculation, and our rules for which values count, were refined after results on those cases had been seen, though nothing was fitted to them. With earlier builds and no larger supercell, a blind test missed our pass mark on 20 donors, whose depths were 0.15 eV from measured ones on average (75% of the mean depth). Formation energies were checked only for 8 interstitial 3d metals in Si, and were 0.43 eV (16%) from measured ones on average, and mostly too low.", "formation_energies": "They are VASP's, all lowered by 0.10 eV, which is our DFT code's difference from it on single points at a charge of +1, each with its own elements. That is because VASP's PAW files here are lighter."}, "values": {"host_band_gap_in_HSE06_eV": 6.25, "stable_charges": [1, 0], "further_charges_may_be_stable": true, "transition_levels": [{"charges": "+1/0", "above_valence_band_eV": null, "below_conduction_band_eV": null}], "formation_energy_with_fermi_level_at_valence_band_top_eV": {"+1": -4.53, "0": null}, "formation_energy_with_fermi_level_in_mid_gap_eV": -1.41, "growth_for_these_energies": {"favours_the_defect": "most", "chemical_potentials_from_elements_at_0_K_eV": {"Si": 0.0, "Al": -1.36}, "in_equilibrium_with": ["elemental Si", "solid Al₂O₃ from the Materials Project", "solid Y₂Si₂O₇ from the Materials Project"]}, "unpaired_electrons": {"+1": 0, "0": 1}}, "bader_charges": {"method": "Bader's partition of r²SCAN's density in our DFT code, on VASP's structures and spins, in units of e. They are usually much smaller than formal charges.", "by_the_cell's_charge": {"+1": {"guest": 3.3, "atom_that_it_replaces": 2.57, "nearest_neighbours": [{"element": "O", "count": 4, "mean_charge": -1.65, "in_the_perfect_crystal": -1.64}]}}}, "second_code": {"method": "Our DFT code repeated the stable states in r²SCAN as single points on VASP's structures and spins, with its own PAW files and its own energies of the elements. It then searched each for a lower electronic state, with the spin free and the atoms held. The structures, the band edges, any change in a larger supercell and any hydrogen-like estimate are taken from the first calculation, so those aren't checked. For a localised carrier only the closed shell at its structure was repeated, since its energy is taken from that.", "formation_energy_from_the_elements_in_mid_gap": {"VASP_eV": 0.06, "dft_eV": -0.04}, "search_by_charge": {"+1": "It found no state more than 0.05 eV lower."}}}, "HSE06": {"method": {"name": "HSE06 supercell at one k-point, with the atoms relaxed from where r²SCAN left them after a search in PBEsol, and corrected for its size, with r²SCAN's changes of energy in a larger supercell of 160 atoms", "program": "Our DFT code, after the semilocal runs in VASP 6.6.1, with our own scripts for the search, the relaxations and the size correction", "known_error": "As it's run here, 19 levels of single donors were 0.10 eV from measured ones on average, or 32% of their mean depth. It gave no value for 1 more, which may be the harder ones. The tests of the method as it's run here weren't blind: the calculation, and our rules for which values count, were refined after results on those cases had been seen, though nothing was fitted to them. With an earlier build of VASP, no larger supercell and the atoms held, a blind test missed our pass mark on 20 donors, whose depths were 0.13 eV from measured ones on average (59% of the mean depth)."}, "values": {"host_band_gap_eV": 6.28, "stable_charges": [1, 0], "further_charges_may_be_stable": true, "transition_levels": [{"charges": "+1/0", "above_valence_band_eV": 6.01, "below_conduction_band_eV": 0.27}], "capture_of_a_carrier": {"charge_before": 0, "captures": "hole", "zero_phonon_line_eV": 6.01, "relaxation_energy_eV": 0.99, "mean_phonon_energy_meV": 62, "huang_rhys_factor": 15.9, "classical_barrier_to_nonradiative_capture_eV": 6.4, "emission_peak_if_radiative_eV": 5.03, "emission_width_at_300_K_eV": 0.64}}}, "DD-RSH-CAM": {"method": {"name": "DD-RSH-CAM supercell at one k-point, with the atoms relaxed from where r²SCAN left them after a search in PBEsol, and corrected for its size, with r²SCAN's changes of energy in a larger supercell of 160 atoms", "program": "Our DFT code, after the semilocal runs in VASP 6.6.1, with our own scripts for the search, the relaxations and the size correction", "known_error": "As it's run here, 20 levels of single donors were 0.15 eV from measured ones on average, or 50% of their mean depth, and mostly too deep. The tests of the method as it's run here weren't blind: the calculation, and our rules for which values count, were refined after results on those cases had been seen, though nothing was fitted to them. With an earlier build of VASP, no larger supercell and the atoms held, a blind test missed our pass mark on 17 donors, whose depths were 0.19 eV from measured ones on average (79% of the mean depth)."}, "values": {"host_band_gap_eV": 8.08, "stable_charges": [1, 0], "further_charges_may_be_stable": true, "transition_levels": [{"charges": "+1/0", "above_valence_band_eV": 7.28, "below_conduction_band_eV": 0.8}], "capture_of_a_carrier": {"charge_before": 0, "captures": "hole", "zero_phonon_line_eV": 7.28, "relaxation_energy_eV": 1.09, "mean_phonon_energy_meV": 64, "huang_rhys_factor": 17.1, "classical_barrier_to_nonradiative_capture_eV": 8.78, "emission_peak_if_radiative_eV": 6.19, "emission_width_at_300_K_eV": 0.68}}}}, "agreement": "The functionals r²SCAN, HSE06 and DD-RSH-CAM agree that this defect can turn positive (a donor level), and that it is stable at a charge of +1 and 0. A level counts here however deep it is, and needn't dope the crystal. Further charges may be stable in each. The one level that can be compared is (+1/0): HSE06 and DD-RSH-CAM put it 96% and 90% of the way up their gaps, and differ by 6% of the gap. Levels that aren't settled in r²SCAN are left out of this comparison, and may differ more. These results aren't independent: the hybrids start from r²SCAN's structures and spins, or from each other's, and try no other charge, and r²SCAN takes HSE06's band edges.", "formation_energy_from_the_elements_in_mid_gap": {"about": "The guest comes from its element at 0 K, and any atom that it replaces returns to its own, so no compound limits their chemical potentials. The Fermi level is in the middle of HSE06's gap, and each method has its own lowest charge there. The elements have r²SCAN's structures and magnetic orders in each method, but for weak moments and moves worth under 0.05 eV, and any change that r²SCAN found in a larger supercell is added in each. Unless it's noted otherwise, the r²SCAN and rev-vdW-DF2 values are VASP's, shifted by our DFT code's difference from it on single points in r²SCAN. The HSE06 value comes from the same code and supercells as its levels, with no dispersion forces. The rev-vdW-DF2 value comes from single points in VASP on r²SCAN's structures and spins, at each charge within 0.5 eV of the lowest in r²SCAN. HSE06's and rev-vdW-DF2's formation energies haven't been checked against measurements.", "r²SCAN": {"program": "VASP, shifted towards our DFT code", "charge": 1, "energy_eV": -0.04}, "HSE06": {"program": "our DFT code", "charge": 1, "energy_eV": -0.11, "by_charge_with_fermi_level_at_valence_band_top_eV": {"+1": -3.25, "0": 2.76}}, "rev-vdW-DF2": {"program": "VASP, shifted towards our DFT code", "charge": 1, "energy_eV": 0.01}, "agreement": {"on_the_sign": "too near zero to tell", "spread_eV": 0.12}}, "explaining_quantities": {"about": "These are for the first supercell, and the charges that came out stable, except those whose energy is only an estimate. Each functional relaxes from the last one's structure, and stops once it's predicted to gain under 8 meV more (16 in r²SCAN, after its first step), so distances may be a few hundredths of an Å off its own minimum, or still the last one's. One k-point can split bonds that should be equal, by as much as 6% for a soft centre in a narrow gap, and so a splitting of that size doesn't show a real distortion. A guest's move off its site may be false too. Orbitals are Kohn–Sham ones at the supercell's one k-point, which misses the band edges, and count from that functional's own valence-band top with no correction for the cell's charge, so they aren't transition levels. The nearest atoms needn't all be bonded.", "host_band_edges_on_r²SCAN's_structure_with_the_mean_potentials_aligned": {"r²SCAN": {"valence_band_top_eV": 0.0, "conduction_band_bottom_eV": 5.12}, "HSE06": {"valence_band_top_eV": -0.83, "conduction_band_bottom_eV": 5.42}}, "host_static_permittivity_in_r²SCAN_principal_values": [11.2, 11.2, 11.2], "r²SCAN": {"moments_and_shares": "within VASP's atomic spheres", "nearest_atoms_of_the_replaced_atom_Å": {"O": [1.77, 1.77, 1.77, 1.77]}, "by_charge": {"+1": {"no_atom_moved_in_this_functional": true, "nearest_atoms_Å": {"O": [1.65, 1.65, 1.65, 1.65]}, "guest_off_its_site_Å": 0.0, "largest_move_of_a_host_atom_Å": 0.13, "the_cell's_moment_μB": 0, "highest_filled_orbital": {"eV": -0.12, "percent_on_the_guest": 0}, "lowest_empty_orbital": {"eV": 5.3, "percent_on_the_guest": 0}}, "0": {"is_settled": false, "nearest_atoms_Å": {"O": [1.64, 1.64, 1.64, 1.64]}, "guest_off_its_site_Å": 0.01, "largest_move_of_a_host_atom_Å": 0.17, "percent_of_the_trapped_carrier_on_the_guest": 0}}}, "HSE06": {"moments_and_shares": "Hirshfeld's and Voronoi's, in our DFT code", "nearest_atoms_of_the_replaced_atom_Å": {"O": [1.77, 1.77, 1.77, 1.77]}, "by_charge": {"+1": {"nearest_atoms_Å": {"O": [1.64, 1.64, 1.64, 1.64]}, "guest_off_its_site_Å": 0.0, "largest_move_of_a_host_atom_Å": 0.14, "the_cell's_moment_μB": 0, "highest_filled_orbital": {"eV": -0.13, "percent_on_the_guest": 0}, "lowest_empty_orbital": {"eV": 6.5, "percent_on_the_guest": 0}}, "0": {"nearest_atoms_Å": {"O": [1.64, 1.64, 1.64, 1.64]}, "guest_off_its_site_Å": 0.02, "largest_move_of_a_host_atom_Å": 0.18, "the_cell's_moment_μB": 1, "moment_on_the_guest_μB": 0.01, "highest_filled_orbital": {"eV": 5.43, "percent_on_the_guest": 0}, "lowest_empty_orbital": {"eV": 6.52, "percent_on_the_guest": 0}}}}, "DD-RSH-CAM": {"moments_and_shares": "Hirshfeld's and Voronoi's, in our DFT code", "nearest_atoms_of_the_replaced_atom_Å": {"O": [1.76, 1.76, 1.76, 1.76]}, "by_charge": {"+1": {"nearest_atoms_Å": {"O": [1.63, 1.63, 1.63, 1.63]}, "guest_off_its_site_Å": 0.0, "largest_move_of_a_host_atom_Å": 0.14, "the_cell's_moment_μB": 0, "highest_filled_orbital": {"eV": -0.14, "percent_on_the_guest": 0}, "lowest_empty_orbital": {"eV": 8.3, "percent_on_the_guest": 0}}, "0": {"nearest_atoms_Å": {"O": [1.62, 1.63, 1.63, 1.63]}, "guest_off_its_site_Å": 0.02, "largest_move_of_a_host_atom_Å": 0.18, "the_cell's_moment_μB": 1, "moment_on_the_guest_μB": 0.01, "highest_filled_orbital": {"eV": 6.09, "percent_on_the_guest": 0}, "lowest_empty_orbital": {"eV": 8.32, "percent_on_the_guest": 0}}}}}, "structure": {"host": {"relaxed_in": "r²SCAN", "relaxed_by": "our DFT code", "cell": {"a": 12.01}, "sites": [["Y", "24c", 0.125, 0, 0.25], ["Al", "16a", 0, 0, 0], ["Al", "24d", 0.375, 0, 0.25], ["O", "96h", 0.0307, 0.0504, 0.649]], "starting_structure": "a measured one from the Crystallography Open Database"}, "defect_in_r²SCAN": {"supercell_vectors_Å": [[6.005, 6.005, -6.005], [6.005, 6.005, 6.005], [6.005, -6.005, -6.005]], "the_16_nearest_atoms_from_the_guest_by_charge_Å": {"+1": [["O", 1.03, -0.55, -1.17], ["O", 1.03, 0.54, 1.17], ["O", -1.03, 1.17, -0.54], ["O", -1.03, -1.17, 0.54], ["Y", 3.02, 0.0, 0.0], ["Y", -3.02, 0.0, 0.0], ["O", 0.88, 1.79, -2.64], ["O", -0.88, 2.64, 1.79], ["O", -0.88, -2.64, -1.79], ["O", 0.88, -1.8, 2.64], ["Al", 1.49, -0.02, 3.03], ["Al", -1.49, -3.03, -0.02], ["Al", -1.49, 3.03, 0.02], ["Al", 1.49, 0.02, -3.03], ["O", 2.7, 2.38, -0.35], ["O", -2.7, -0.35, -2.38]], "0, not settled": [["O", -1.03, 1.16, -0.53], ["O", -0.99, -1.18, 0.54], ["O", 1.03, -0.53, -1.17], ["O", 1.03, 0.54, 1.17], ["Y", 3.01, 0.0, 0.0], ["Y", -3.02, -0.06, 0.08], ["O", 0.88, 1.8, -2.63], ["O", -0.88, -2.64, -1.8], ["O", 0.89, -1.8, 2.64], ["O", -0.89, 2.65, 1.81], ["Al", 1.47, -0.04, 3.03], ["Al", -1.51, 3.02, 0.04], ["Al", 1.48, 0.03, -3.03], ["Al", -1.49, -3.04, -0.03], ["O", 2.68, 2.38, -0.34], ["O", 2.69, -2.38, 0.35]]}}}, "notes": {"on all the methods": ["Charges from +1 to −1 were calculated, in a supercell of 80 atoms whose images lie 10.4 Å apart. There, at one mean-value k-point, away from Γ, VASP relaxed 26 defect structures with PBEsol, and then, with r²SCAN, the best at each charge that the defect held. A relaxation stops, often at its first step in the second functional, once it is predicted to gain under 4 meV more in the first or 8 meV in the second (16 after its first step), and that gain is counted. One that runs out of steps may have up to 50 meV left. The size correction (after Kumagai and Oba) uses a static permittivity of 11.2. Of the structures in PBEsol, 4 began from random distortions on the reported site, at a charge of +1. Where PBEsol left other forms near the best there, the lowest few were relaxed in r²SCAN too. That stage found no clearly lower state that is counted. Each of two sites of Al had its own search through the charges. The numbers here are for the site Al2, on which the defect costs least in r²SCAN, to within 0.05 eV, at a charge of 0.", "The levels on the other site are only for information, and are from r²SCAN's energies in the first supercell, counted from HSE06's valence-band top. On Al1 it costs 0.98 eV more in mid-gap, and has (+1/0) at 5.64 eV.", "Only the nearest neighbours are listed, so longer bonds may be left out.", "An element's sites are numbered in the order in which the structure lists them.", "Every value leaves out spin–orbit coupling, which in r²SCAN hardly changes the host's gap.", "The host was relaxed with its symmetry kept. On a coarser k-mesh that both codes took, VASP's gap with the supercell's PAW files differs from our DFT code's in HSE06 by +0.012 eV (+0.2%).", "DD-RSH-CAM's share of exact exchange comes from the electronic permittivity in r²SCAN, and wasn't made self-consistent. Fitted to the screening in the random-phase approximation on r²SCAN's bands, its inverse range is 1.45 Å⁻¹.", "The search can still miss a lower structure. In 91 settled defects of a random sample, twelve further random starting structures at each charge that they held lowered the least energy at some Fermi level by over 0.1 eV in 11, in r²SCAN's first supercell. The median of those falls was 0.4 eV (17% of the gap), and the largest 1.9 eV. Counting unstable charges too, 27 of 424 states fell by over 0.1 eV. This record's values include no such further random structures.", "To scale any error here, 0.1 eV is 1.6% of this crystal's gap in HSE06. The tests and other runs of ours that the methods' notes cite mostly used earlier builds of the programs."], "on r²SCAN": ["Aligned by the mean electrostatic potential, HSE06's valence-band top lies 0.83 eV below r²SCAN's, and its conduction-band bottom 0.31 eV above r²SCAN's, whose gap is 5.12 eV with the supercell's settings. Unless it is said below, a deep level stays put while those edges move, so its depth changes by that edge's shift.", "With r²SCAN, VASP also relaxed the states that are stable or nearly so in a larger supercell, of 160 atoms whose images lie 12.0 Å apart, and corrected them likewise. That changed their energies by −0.01 eV at +1 and −0.02 eV at 0 with the electron trapped. The results include those changes, while the structures and the relaxation that follows a capture are the first cell's. Any other charge takes the change of the nearest one that was repeated without a trapped carrier. Counting from the valence-band top, the first cell alone gave (+1/0) at 5.61 eV. Not all of that is settled.", "It isn't known whether the defect can turn negative.", "At a charge of +1, it has 4 O at 1.65 Å, where Al had 4 O at 1.77 Å. At a charge of 0 the defect has the localised electron. It is shared by two Y, which close from 3.73 to 3.54 Å and hold 32% and 25% of its orbital.", "The following capture's numbers are only for information, and aren't settled, since the energy of one of its two charges isn't. At a charge of 0 the defect can capture a hole from the valence-band top, which frees 5.60 eV. The atoms then move, by 1.9 amu^½ Å in mass-weighted distance, and give 0.87 eV to phonons, so the emission peaks at 4.73 eV. Of that relaxation, 0.38 eV is the correction for the cell's size, mostly for the ions' polarisation beyond it. The motion and its forces are only those within the cell. By the forces that set off that motion, the phonons' mean energy is 63 meV, and so the Huang–Rhys factor is 14. That makes the band 0.55 eV wide at half its height in the cold, and 0.60 eV at 300 K. The two states' parabolas cross 6.4 eV up, which is the classical barrier to capture without light. Any error in HSE06's gap passes into these energies.", "At a charge of 0 the electron is loosely trapped. In our tests such ones came out up to 1.1 eV deeper than in HSE06, so that charge's energy and levels aren't settled.", "These numbers aren't settled, and are only for information. With the Fermi level at the valence-band top, the formation energy came out at 1.07 eV at a charge of 0. A localised carrier's energy is from an orbital of the distorted cell without it, and moves with its band edge from r²SCAN to HSE06. Counted from the valence-band top, the runs put the level (+1/0) at 5.60 eV.", "With the Fermi level at the valence-band top, the formation energy is 8.35 eV at a charge of −1. By these runs that charge is never stable, and in a larger cell the defect may not keep it.", "O₂ is taken as no richer than at 1000 K and 1 bar, and all else is at 0 K. With the Fermi level less than 4.53 eV above the valence-band top its energy is below zero, so it would form until it had pushed the Fermi level back.", "HSE06 often makes so wide a gap too narrow, by a few tenths of an eV or, in the widest, by over 2 eV, so levels may lie further from one edge or both than is given, and one just inside the true gap may be missed. The edges' error also passes into the formation energies of charged states, and of those with a shallow or localised carrier.", "The chemical potentials rest on energies at 0 K in r²SCAN, by our DFT code, of the elements, the host and any competing phases, each relaxed within its symmetry and searched for lower magnetic states in small cells. Those phases were picked from lists of known and predicted crystals by earlier calculations and learned potentials' estimates, so one may have been missed. Unmeasured cells that seem to be only the host with a little of the guest weren't counted."], "on HSE06": ["Our DFT code then relaxed the perfect cell and three of the defect's structures in HSE06, on the same lattice. The perfect cell's atoms moved by up to 0.01 Å, which gained 0.02 eV, and the defect's structures were given the same moves beforehand. The valence-band top and the gap of 6.28 eV are HSE06's by our DFT code for the crystal's own cell, whose atoms were relaxed likewise, but on a k-mesh and with its symmetry kept. That widened the gap by 0.03 eV.", "At each structure's end our DFT code searched for a lower electronic state, with the net spin free. The atoms were held in that search, so it can miss a state that is lower only once they have moved. For the states that count it found none more than 0.03 eV lower.", "With r²SCAN, VASP also relaxed the states that are stable or nearly so in a larger supercell, of 160 atoms whose images lie 12.0 Å apart, and corrected them likewise. That changed their energies by −0.01 eV at +1 and −0.02 eV at 0. HSE06 wasn't run in that cell, and its energies at those charges are given the same changes. Any other charge takes the change of the nearest one that was repeated without a trapped carrier. Where its own electron is spread and not trapped, that state takes the change of the one without it.", "As the Fermi level rises through the gap, the defect's charge goes from +1 to 0. (+1/0) lies 6.01 eV above the valence-band top and 0.27 eV below the conduction-band bottom. No negative state was found to be stable in the gap (but no starting structure put a second electron into the first one's distortion).", "Counting from the valence-band top, the study from r²SCAN's energies, in HSE06's gap of 6.25 eV on r²SCAN's structure, has (+1/0) at 5.60 eV. That study's energy at a charge of 0 isn't plain r²SCAN's, whose self-interaction tends to spread a carrier. The trapped electron's energy is taken from its orbital, as calculated in the same structure without that carrier. Not all of that study's levels are settled.", "At a charge of +1, it has 4 O at 1.64 Å, where Al had 4 O at 1.77 Å. At a charge of 0, with one unpaired electron and 66% of the atoms' spin on three Y, it has 4 O at 1.64 Å, where Al had 4 O at 1.77 Å.", "At a charge of −1 it can rearrange, but the best such structure that was found misses being stable by 0.52 eV where it comes nearest: it has 3 O at 1.67 to 1.70 Å, where Al had 4 O at 1.77 Å (of which 1 O is now 2.96 Å away), and lies 1.0 Å off the site.", "The defect's own relaxation in HSE06 gained 0.01 eV at +1, 0.01 eV at 0 and 0.01 eV at −1. With self-interaction taken out, the study in r²SCAN traps an electron 0.65 eV from the conduction-band bottom, at a charge of 0. Methods can differ by half an eV or more on such a carrier, even on one structure.", "At a charge of 0 the defect can capture a hole from the valence-band top, which frees 6.01 eV. The atoms then move, by 2.2 amu^½ Å in mass-weighted distance, and give 0.99 eV to phonons, so the emission peaks at 5.03 eV. Of that relaxation, 0.33 eV is the correction for the cell's size, mostly for the ions' polarisation beyond it. The motion and its forces are only those within the cell. By the forces that set off that motion, the phonons' mean energy is 62 meV, and so the Huang–Rhys factor is 16. That makes the band 0.58 eV wide at half its height in the cold, and 0.64 eV at 300 K. The two states' parabolas cross 6.4 eV up, which is the classical barrier to capture without light. Any error in HSE06's gap passes into these energies. Stiff modes rule the phonons' mean energy, so the Huang–Rhys factor is a lower bound. This hybrid's light, as it's calculated here, wasn't checked against measurement.", "HSE06 often makes so wide a gap too narrow, by a few tenths of an eV or, in the widest, by over 2 eV, so levels may lie further from one edge or both than is given, and one just inside the true gap may be missed."], "on DD-RSH-CAM": ["Our DFT code then relaxed the perfect cell and three of the defect's structures in DD-RSH-CAM, on the same lattice. The perfect cell's atoms moved by up to 0.02 Å, which gained 0.08 eV, and the defect's structures were given the same moves beforehand. The valence-band top and the gap of 8.08 eV are DD-RSH-CAM's by our DFT code for the crystal's own cell, whose atoms were relaxed likewise, but on a k-mesh and with its symmetry kept. That widened the gap by 0.01 eV. DD-RSH-CAM's share of exact exchange falls from 100% at short range to 29% at long range, which is the inverse of the crystal's electronic permittivity, and is half way between at 0.3 Å.", "At each structure's end our DFT code searched for a lower electronic state, with the net spin free. The atoms were held in that search, so it can miss a state that is lower only once they have moved. For the states that count it found none more than 0.03 eV lower.", "With r²SCAN, VASP also relaxed the states that are stable or nearly so in a larger supercell, of 160 atoms whose images lie 12.0 Å apart, and corrected them likewise. That changed their energies by −0.01 eV at +1 and −0.02 eV at 0. DD-RSH-CAM wasn't run in that cell, and its energies at those charges are given the same changes. Any other charge takes the change of the nearest one that was repeated without a trapped carrier. Where its own electron is spread and not trapped, that state takes the change of the one without it.", "As the Fermi level rises through the gap, the defect's charge goes from +1 to 0. (+1/0) lies 7.28 eV above the valence-band top and 0.80 eV below the conduction-band bottom. No negative state was found to be stable in the gap (but no starting structure put a second electron into the first one's distortion).", "Counting from the valence-band top, the study from r²SCAN's energies, in HSE06's gap of 6.3 eV, has (+1/0) at 5.60 eV. That puts (+1/0) 0.65 eV below HSE06's conduction-band bottom. That study's energy at a charge of 0 isn't plain r²SCAN's, whose self-interaction tends to spread a carrier. The trapped electron's energy is taken from its orbital, as calculated in the same structure without that carrier. Not all of that study's levels are settled.", "At a charge of +1, it has 4 O at 1.63 Å, where Al had 4 O at 1.76 Å. At a charge of 0, with one unpaired electron and 67% of the atoms' spin on three Y, it has 4 O at 1.63 Å, where Al had 4 O at 1.76 Å.", "At a charge of −1 it can rearrange, but the best such structure that was found misses being stable by 0.08 eV where it comes nearest: it has 3 O at 1.66 to 1.68 Å, where Al had 4 O at 1.76 Å (of which 1 O is now 3.01 Å away), and lies 1.0 Å off the site.", "The defect's own relaxation in DD-RSH-CAM gained 0.02 eV at +1, 0.03 eV at 0 and 0.05 eV at −1. With self-interaction taken out, the study in r²SCAN traps an electron 0.65 eV from the conduction-band bottom, at a charge of 0. Methods can differ by half an eV or more on such a carrier, even on one structure.", "At a charge of 0 the defect can capture a hole from the valence-band top, which frees 7.28 eV. The atoms then move, by 2.3 amu^½ Å in mass-weighted distance, and give 1.09 eV to phonons, so the emission peaks at 6.19 eV. Of that relaxation, 0.34 eV is the correction for the cell's size, mostly for the ions' polarisation beyond it. The motion and its forces are only those within the cell. By the forces that set off that motion, the phonons' mean energy is 64 meV, and so the Huang–Rhys factor is 17. That makes the band 0.62 eV wide at half its height in the cold, and 0.68 eV at 300 K. The two states' parabolas cross 8.8 eV up, which is the classical barrier to capture without light. Any error in DD-RSH-CAM's gap passes into these energies. Stiff modes rule the phonons' mean energy, so the Huang–Rhys factor is a lower bound. This hybrid's light, as it's calculated here, wasn't checked against measurement.", "In our tests on oxides of Zn, Cd or main-group metals, DD-RSH-CAM's gap was usually wider than the measured one, in nine of them by 0.7 eV on average. So this gap may be too wide, and levels may lie nearer one edge or both than is given."]}, "run_times": ["HSE06 single point, with a search for lower states, in our DFT code, 2 runs (80 atoms): 113 to 205 s each on 8 vCPUs (AMD EPYC).", "HSE06 relaxation, with a search for lower states, in our DFT code, 4 runs (80 atoms): 130 to 750 s each on 8 vCPUs (AMD EPYC).", "HSE06 band edges of the host in our DFT code (80 atoms): 66 s on 16 vCPUs (AMD EPYC).", "HSE06 relaxation of the host's own cell in our DFT code (80 atoms): 94 s on 8 vCPUs (AMD EPYC).", "HSE06 band edges of the host in our DFT code (80 atoms): 434 s on 8 vCPUs (Intel Xeon).", "DD-RSH-CAM single point, with a search for lower states, in our DFT code, 2 runs (80 atoms): 310 to 325 s each on 8 vCPUs (AMD EPYC, Intel Xeon).", "DD-RSH-CAM relaxation, with a search for lower states, in our DFT code, 4 runs (80 atoms): 237 to 1,148 s each on 8 vCPUs (AMD EPYC).", "DD-RSH-CAM band edges of the host in our DFT code (80 atoms): 80 s on 16 vCPUs (AMD EPYC).", "DD-RSH-CAM relaxation of the host's own cell in our DFT code (80 atoms): 570 s on 8 vCPUs (Intel Xeon).", "DD-RSH-CAM band edges of the host in our DFT code (80 atoms): 540 s on 8 vCPUs (Intel Xeon).", "HSE06 single point of a reference in our DFT code, 2 runs (1 to 2 atoms): 11 s each on 8 vCPUs (AMD EPYC).", "r²SCAN single point, with a search for lower states, in our DFT code, 3 runs (80 atoms): 51 to 57 s each on 8 vCPUs (AMD EPYC, Intel Xeon).", "r²SCAN single point of a reference in our DFT code, 2 runs (1 to 2 atoms): 3 s each on 8 vCPUs (AMD EPYC)."]}